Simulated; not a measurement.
{"molecule": "SnOCl", "what": "The cross section and rate for the ionisation of chlorooxotin by electrons, with its polarisability, in the gas", "formula": "ClOSn", "about": "Each species is calculated as one molecule in vacuum, in its lowest form found. Molecules are chosen to fill series, and some have never been made.", "series": ["The ions of MOCl, in the gas", "The ions of Sn(O)X, in the gas", "The ions of SnOClₙ, in the gas"], "method": {"structure": "The lowest form found of the neutral, a doublet, from starts that the learned potential OrbMol-v2 proposed. It was relaxed in ωB97X-D3(BJ), in PySCF.", "cross_section": "The binary-encounter-Bethe (BEB) model of Kim and Rudd (Phys. Rev. A 50, 3954), a formula with no fitted constant, on the binding and kinetic energies of Hartree–Fock orbitals from PySCF 2.15.1. Those are in def2-TZVP. The level with the largest share (89%) of the orbital that ωB97X-D3(BJ)'s ion lacks is moved to ωB97M-V's vertical ionisation energy, as is any that lies above that, and the others keep Hartree–Fock's energies, which are often too deep. The rates depend strongly on those levels, so they're rougher than the peak. It's the total over all the ions that a collision gives, but leaves out excitation followed by autoionisation. Orbitals of like energies are listed together. Atoms beyond Ne have that basis uncontracted, and SBKJC core potentials, after Huo and Kim (Chem. Phys. Lett. 319, 576). Ionisation from those cores is left out.", "on_G₀W₀'s_levels": "The same sum, on ωB97X-D3(BJ)'s orbitals in that basis, with their binding energies from PySCF's G₀W₀ (density-fitted, by analytic continuation), and with no level moved. Each estimates a band of the photoelectron spectrum, without spin–orbit coupling, though beyond about 20 eV a real band often breaks up into satellites. Levels that DFT puts deeper than 40 eV only keep DFT's energies, and are marked so. A level's make-up is Löwdin's, in the free atoms' orbitals. Each spin has levels of its own, which only roughly stand for the ion's multiplets.", "dipole_and_polarisability": "ωB97M-V without its VV10 term, in PySCF, with all electrons in x2c-TZVPPall and diffuse functions. The polarisability is the electronic part alone, from the dipole in small static fields."}, "checks_against_measurements": ["On 13 measured peak cross sections of main-group molecules (etchants, CO2 and halides of Si, Ga, Ge and Sn), BEB on Hartree–Fock's levels is off by a mean of 1.54 Å² (20.6%), and it misses the limits that were set beforehand (20% in values, 50% in their differences, and 85% of those with the right sign). Its mean signed error is -9.8%, and its largest is 3.71 Å². Its differences between related molecules are 38% off, and 10 of the 11 that are clearly not zero have the right sign. On those 13, BEB on G₀W₀'s levels is off by 22.7%, and misses the limits too. On 7 more (alcohols, oxides of nitrogen and C2H2), which are too few to judge, the two are off by 12.5% and 20.6%, or 16.1% and 19.5% with a rough value for SiMe4.", "The rates, and the cross sections away from the peak, aren't checked.", "On 240 measured photoelectron bands up to 20 eV, of 50 small closed-shell molecules with no metal (matched in order), G₀W₀ is off by a mean of 0.24 eV (1.6%) and at most 1.0 eV, which passes the limit of 3% that was set beforehand. On 58 measured first bands of closed shells, many with heavy atoms, G₀W₀ is off by a mean of 0.15 eV (1.3%) and at most 0.5 eV, which passes the limit of 3% that was set beforehand. Radicals' aren't checked.", "On 16 measured polarisabilities (of hydrides, halides, three metallocenes and OsO4), ωB97M-V is off by a mean of 0.31 Å³ (3.6%), which passes the limit of 6% that was set beforehand, as do its trends. It had no case like this one, so this counts as unchecked."], "vertical_ionisation_energy_eV": {"ωB97M-V": 10.25, "PBE0-D3(BJ)": 10.12, "r²SCAN-D4": 10.05, "B2GP-PLYP-D3(BJ)": 10.29, "CCSD(T)": 10.31}, "Hartree–Fock_orbitals_[binding_eV,kinetic_eV,electrons]": [[10.4, 21.5, 1, "moved to the ionisation energy"], [10.5, 19.6, 1], [12.3, 32.0, 1], [12.5, 23.2, 3], [13.1, 44.9, 1], [13.5, 36.8, 1], [14.2, 36.8, 1], [14.5, 59.1, 1], [16.9, 26.6, 1], [17.2, 64.1, 1], [17.4, 33.7, 1], [29.0, 15.2, 2], [31.3, 72.3, 1], [35.9, 80.4, 1], [560.1, 794.7, 2]], "BEB_cross_section_Å²": {"12 eV": 0.253, "15 eV": 1.27, "20 eV": 3.23, "30 eV": 5.75, "50 eV": 7.67, "70 eV": 8.0, "100 eV": 7.68, "200 eV": 5.99, "500 eV": 3.47, "1000 eV": 2.09}, "its_peak": {"eV": 70, "Å²": 8.0}, "BEB_rate_coefficient_for_Maxwellian_electrons_m³_per_s": {"kT = 2 eV": {"value": 1.8e-16, "with_the_methods'_highest_and_lowest_ionisation_energies": [1.8e-16, 1.9e-16]}, "kT = 3 eV": {"value": 1.6e-15, "with_the_methods'_highest_and_lowest_ionisation_energies": [1.6e-15, 1.7e-15]}, "kT = 5 eV": {"value": 1.1e-14, "with_the_methods'_highest_and_lowest_ionisation_energies": [1.1e-14, 1.1e-14]}, "kT = 10 eV": {"value": 5.8e-14, "with_the_methods'_highest_and_lowest_ionisation_energies": [5.8e-14, 5.8e-14]}}, "on_G₀W₀'s_levels": {"G₀W₀_levels_[binding_eV,kinetic_eV,electrons,make-up]": [[10.4, 28.5, 1, "29% Sn 5s, 27% O 2p"], [10.5, 25.2, 1, "35% Sn 5s, 28% Cl 3p"], [11.3, 47.5, 1, "65% O 2p, 33% Cl 3p"], [11.8, 27.2, 1, "86% Cl 3p"], [11.8, 31.4, 1, "78% Cl 3p, 21% O 2p"], [11.9, 21.9, 1, "84% Cl 3p"], [12.1, 29.9, 1, "62% Cl 3p, 26% O 2p"], [12.5, 49.8, 1, "73% O 2p"], [12.6, 38.0, 1, "46% Cl 3p, 42% O 2p"], [13.0, 42.4, 1, "50% O 2p, 40% Cl 3p"], [14.2, 59.5, 1, "88% O 2p"], [15.9, 24.2, 2, "45% Sn 5s, 24% Cl 3p"], [24.6, 15.6, 2, "87% Cl 3s"], [27.5, 73.8, 1, "84% O 2s"], [29.7, 79.5, 1, "88% O 2s"], [523.9, 794.0, 2, "100% O 1s", "DFT's"]], "BEB_cross_section_Å²": {"12 eV": 0.266, "15 eV": 1.59, "20 eV": 3.78, "30 eV": 6.53, "50 eV": 8.6, "70 eV": 8.92, "100 eV": 8.54, "200 eV": 6.63, "500 eV": 3.82, "1000 eV": 2.3}, "its_peak": {"eV": 68, "Å²": 8.92}, "BEB_rate_coefficient_for_Maxwellian_electrons_m³_per_s": {"kT = 2 eV": 2.2e-16, "kT = 3 eV": 2e-15, "kT = 5 eV": 1.3e-14, "kT = 10 eV": 6.6e-14}, "agreement": "Its first level, at 10.35 eV, is 1% above ωB97M-V's vertical ionisation energy. Its peak is 12% above that on Hartree–Fock's levels, and its rate at kT = 3 eV is 19% above theirs."}, "in_ωB97M-V": {"dipole_moment_D": 3.28, "mean_polarisability_Å³": 8.74}, "atoms_in_ωB97X-D3(BJ)_Å": "Sn 0.000 0.000 0.000; O -1.772 -0.870 0.221; Cl 0.805 -1.687 -1.417", "run_times": ["ωB97X-D3(BJ) relaxations of a neutral species, with its vibrations, and its single points in four functionals and with spin–orbit coupling, and its ions at that structure, its Hartree–Fock orbitals and its dipole in small fields, in PySCF (3 atoms): 296 s on 4 vCPUs (AMD EPYC).", "ωB97X-D3(BJ) single points of a neutral and its cation, with the neutral's Hartree–Fock orbitals and G0W0 levels, in PySCF (3 atoms): 55 s on 4 vCPUs (AMD EPYC)."]}